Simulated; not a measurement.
{"property": "capture of carriers at a defect's level", "host": "β-Si₃N₄", "formula": "Si3N4", "space_group": "P6_3/m", "defect": "C on a site of Si next to a vacancy of N", "symbol": "C_Si–v_N", "level": "(-2/-3)", "lies_on": "site 2 of N's 2 kinds (3 Si at a mean 1.74 Å in the crystal)", "method": "Every value is calculated by DFT, and not measured, in our plane-wave PAW DFT code. Each is under its method's name: the screened hybrid HSE06; DD-r²SCAN, which is r²SCAN with a share of 1/ε∞ = 0.248 of unscreened exact exchange; the middle-range hybrid HISS; or plain r²SCAN, whose gap is too narrow. The cell has 168 sites, on r²SCAN's lattice, with one mean-value k-point and smooth cutoffs centred on 480 eV (HSE06 and HISS) and 510 eV (DD-r²SCAN and r²SCAN). Each charge's start came from a search of many sites, shapes and spins in r²SCAN and HSE06, on an earlier build. HSE06 relaxed those starts. To find two states that a downhill path joins, one charge's structure is then given the other charge and relaxed. Each method relaxed both states at those spins, and followed each along the line through the minima, with closed shells kept unpolarised. Lower electronic states were searched for at both minima's structures, and not at the other points. The points take a looser SCF tolerance than the default, which moved a test's energy by under 0.2 meV. Where the carrier leaves its orbital on the defect, the difference of the two curves is extended as a straight line. Levels have Kumagai and Oba's correction (Phys. Rev. B 89, 195205), and count from that method's own band edges. The ions beyond the cell are added, as a second vibration that a point charge displaces, to the relaxation energies, Huang–Rhys factors, light, barriers and cross-sections. Cross-sections follow Alkauskas, Yan and Van de Walle (Phys. Rev. B 90, 075202), on each method's anharmonic curves. All take HSE06's electron–phonon coupling with the bands within 26 meV of the edge, uncorrected for the cell's charge, and a point charge's Sommerfeld factor at HSE06's harmonic mean mass. That analysis is by our own code. There is no spin–orbit coupling, dispersion term, vibrational entropy or narrowing of the gap by vibrations.", "lab_check": {"result": "This kind missed most of the marks that were set before it was compared with measurements. Only its levels passed. The figures are HSE06's, mostly for Si, Ge and GaN, and no gate oxide or silicon nitride was checked.", "levels": "Passed in HSE06 and DD-r²SCAN, and missed in the other two. 55 of 57 were found, and missed by 0.13 eV on average (10% of the gap), and by up to 0.67. DD-r²SCAN's missed by 0.13, HISS's by 0.18 and r²SCAN's by 0.28. Differences within a host missed by 0.14 eV, which is 90% of their mean size, though those over 0.2 eV had the right sign in 93% of pairs. The only three in oxides (Ga₂O₃ and ZnO) were all about 0.4 eV too shallow (34 to 71% of their depth). HSE06's gaps of GaN and AlN are 8% too narrow, and the other hybrids' 5 to 16% too wide. Oxides' gaps may be further off.", "relaxation_energies": "Missed. 20 were too large by 0.17 eV on average (53% of the measured mean), as an offset and not a factor, and the other hybrids' were larger still. In GaN about 0.07 eV of that comes from how the measured ones are defined. Changes within a host were good to 28%, and those over 0.1 eV had the right sign in 96% of pairs. Ten phonon energies were 37% too low, largely as they leave out the ions beyond the cell.", "light": "Missed. All 16 energies were too low, by 0.45 eV on average (17%; DD-r²SCAN's missed by 12% and HISS's by 11%) and by up to 1.3 in ZnO, though changes over 0.2 eV within a host all had the right sign. Ten widths in GaN were within 11% on average, but their order was unreliable.", "cross_sections": "Missed badly. 30 of 44 got a value. The 16 that release under three times their relaxation energy were off by a median factor of 10, and by up to 10⁵. The other 14 were off by a median factor of about 6,000, and by up to 10¹⁰ or more, nearly all too low, as were all 7 at attractive centres.", "barriers": "Missed. The cross-sections' own had a value for only 11, which missed by 0.02 eV on average, or as much as their size. Of the 16 classical barriers on the curves, 8 were under 0.1 eV, and the rest were 0.12 to 2.3 eV. So a high barrier or a small cross-section here doesn't show that the real capture is slow."}, "known_error": "A random sample, of 69 levels of 25 defects, was repeated in HSE06 in a cell about twice as large, at one k-point. In gaps over 2 eV the levels moved by 0.3% of the gap on average, the relaxation energies by 1.5% of their mean and the barriers by 5% of theirs. In narrower gaps those were 1.3%, 7% and 27%, the last mostly in a few cases. Cross-sections typically moved under twofold, but at worst by over 10⁵ (in Ge). By the later, fuller set of those repeats, about one in nine distances between the minima, and one in seven Huang–Rhys factors, moved by 10% or more. Searching 26 crossings in all coordinates changed their barriers by about 20% of their mean, and lowered 5 by over 0.1 eV. In a small cell, VASP's HSE06 repeated 172 sums of the two relaxation energies to 0.3% of their mean in the wider gaps, and to 0.5% in the narrower. In one more it ended in another electronic state, and was 55% higher. A barrier that rests on an extended curve is rough. Searching 61 defects again, with three times the random moves, found a lower state at 7 of their 183 stable charges (4%).", "definitions": "Q is the mass-weighted distance along the straight line from the higher charge's minimum (x = 0) to the lower's (x = 1). A charge's relaxation energy is its energy at the other's structure above its own minimum. Its phonon energy is from the cell's curvature along Q about that minimum, and its Huang–Rhys factor counts the phonons in its relaxation. A barrier on the curves is the least classical energy at which the two states meet, with the carrier at its band's edge. Tunnelling or a crossing off the line can make a real activation energy far lower, and a repulsive centre's field adds to it. Marcus's is (released − λ)²/4λ, for the mean relaxation energy λ, where the two are within twofold. A capture is inverted if it releases more than the final charge's relaxation energy. Light's energies are vertical ones, between the level and that band's edge. They're given where they lie in the gap and both charges keep the carrier on the defect, and don't show that it glows. A width is at half height, for a Gaussian. It takes one vibration along the line for all those in the cell, and so is narrower than they would give wherever soft and stiff ones both take part. A cross-section is for direct capture by many phonons alone, into one final structure, and is the coefficient over √(3kT/m), with the density-of-states mass. It leaves out capture through excited or hydrogen-like states, other vibrations, Auger capture and light, so a real one can be far larger. The carrier is taken to be in its band, though many oxides trap holes by themselves. A host's atom between the sites, with an empty site beside it, has sometimes just swung aside by about 1 Å, with its bonds whole. A small v is a vacancy.", "notes_with_values_in_HSE06_unless_they_name_another_method": ["Some of these results are doubtful; see the notes after them."], "band_gap_eV": {"HSE06": 5.77, "DD-r²SCAN": 6.95, "HISS": 6.62, "r²SCAN": 4.99}, "level_above_valence_band_eV": {"HSE06": 5.62, "DD-r²SCAN": 6.39, "HISS": 6.37, "r²SCAN": 4.98}, "distance_between_the_minima_u½Å": {"HSE06": 1.4, "DD-r²SCAN": 1.36, "HISS": 1.24, "r²SCAN": 1.52}, "longest_move_of_an_atom_Å": {"HSE06": 0.2, "DD-r²SCAN": 0.19, "HISS": 0.13, "r²SCAN": 0.22}, "part_of_each_relaxation_energy_from_ions_beyond_the_cell_eV": 0.21, "states": [{"charge": -2, "net_spin_μB": 1, "structure_in_HSE06": "One C lies 0.83 Å from a 4-fold site of Si, with 2 N at 1.45 to 1.47 Å and 1 Si at 1.97 Å. A 3-fold site of N is empty, 1.75 Å from the C.", "relaxation_energy_eV": {"HSE06": 0.82, "DD-r²SCAN": 0.86, "HISS": 0.79, "r²SCAN": 0.86}, "phonon_energy_meV": {"HSE06": 51, "DD-r²SCAN": 54, "HISS": 56, "r²SCAN": 48}, "Huang_Rhys_factor": {"HSE06": 14.0, "DD-r²SCAN": 14.0, "HISS": 12.0, "r²SCAN": 15.0}}, {"charge": -3, "net_spin_μB": 0, "structure_in_HSE06": "One C lies 0.69 Å from a 4-fold site of Si, with 2 N at 1.49 to 1.55 Å and 1 Si at 1.90 Å. A 3-fold site of N is empty, 1.59 Å from the C. Of the host's other atoms, these have drawn together: Si–Si from 3.05 to 2.50 Å.", "relaxation_energy_eV": {"HSE06": 0.65, "DD-r²SCAN": 0.7, "HISS": 0.71, "r²SCAN": 0.64}, "phonon_energy_meV": {"HSE06": 45, "DD-r²SCAN": 49, "HISS": 55, "r²SCAN": 42}, "Huang_Rhys_factor": {"HSE06": 11.0, "DD-r²SCAN": 12.0, "HISS": 11.0, "r²SCAN": 12.0}}], "electron_capture": {"reaction": "C_Si–v_N(-2) + e⁻ → C_Si–v_N(-3)", "centre": "repulsive", "energy_released_eV": {"HSE06": 0.15, "DD-r²SCAN": 0.56, "HISS": 0.26, "r²SCAN": 0.01}, "barrier_on_the_curves_eV": {"DD-r²SCAN": 0.01, "HISS": 0.08}, "Marcus's_barrier_eV": {"HSE06": 0.12, "DD-r²SCAN": 0.02, "HISS": 0.08, "r²SCAN": 0.18}, "absorbed_light_that_frees_the_carrier_eV": {"HSE06": 0.97, "DD-r²SCAN": 1.42, "HISS": 1.04, "r²SCAN": 0.87}, "doubts_on_the_cross_section": "A point charge overstates the repulsion of so heavy or weakly screened a carrier.", "direct_multiphonon_cross_section_at_300_K_cm²": {"HSE06": 2e-21, "DD-r²SCAN": 6.5e-20, "HISS": 5.2e-21, "r²SCAN": 1.2e-22}, "its_range_among_the_hybrids_in_decades": 1.5, "in_HSE06": {"coupling_eV_per_u½Å": 0.044, "coupling_taken_at": "C_Si–v_N(-3)", "Sommerfeld_factor_at_300_K": 1.1e-05, "coefficient_at_300_K_cm³_per_s": 2.8e-14, "cross_section_cm²": {"150 K": 3.1e-23, "450 K": 1.7e-20}, "its_activation_energy_near_300_K_eV": 0.15}}, "hole_capture": {"reaction": "C_Si–v_N(-3) + h⁺ → C_Si–v_N(-2)", "centre": "attractive", "energy_released_eV": {"HSE06": 5.62, "DD-r²SCAN": 6.39, "HISS": 6.37, "r²SCAN": 4.98}, "barrier_rests_on_an_extended_curve_in": "HSE06 and r²SCAN", "barrier_on_the_curves_eV": {"HSE06": "over 2.5", "DD-r²SCAN": "over 2.5", "HISS": "over 2.5", "r²SCAN": "over 2.5"}, "Marcus's_barrier_eV": {"HSE06": "over 2.5", "DD-r²SCAN": "over 2.5", "HISS": "over 2.5", "r²SCAN": "over 2.5"}, "emitted_light_eV": {"HSE06": 4.8, "DD-r²SCAN": 5.53, "HISS": 5.58, "r²SCAN": 4.12}, "its_width_at_0_K_eV": {"HSE06": 0.59, "DD-r²SCAN": 0.61, "HISS": 0.58, "r²SCAN": 0.6}, "doubts_on_the_cross_section": "In HSE06 the capture releases over three times its relaxation energy, where one vibration gives far too little, and other routes usually take over. An attractive centre often captures much faster through its hydrogen-like states.", "direct_multiphonon_cross_section_at_300_K_cm²": {"HSE06": "under 1e-24", "DD-r²SCAN": "under 1e-24", "HISS": "under 1e-24", "r²SCAN": "under 1e-24"}, "in_HSE06": {"coupling_eV_per_u½Å": 0.032, "coupling_taken_at": "C_Si–v_N(-2)", "Sommerfeld_factor_at_300_K": 62.0}}, "agreement_between_methods": {"the_level_lies": {"in the gap's upper half": "HSE06, DD-r²SCAN, HISS and r²SCAN"}, "the_lower_barrier_on_the_curves_is": {"the electron's": "HSE06, DD-r²SCAN, HISS and r²SCAN"}, "the_electron's_capture_is": {"not inverted": "HSE06, DD-r²SCAN, HISS and r²SCAN"}, "the_hole's_capture_is": {"inverted": "HSE06, DD-r²SCAN, HISS and r²SCAN"}, "range_of_λ_among_the_hybrids_as_percent_of_its_mean": 6}, "atoms_in_HSE06": {"orbital_that_takes_the_carrier": "By Löwdin's projections at x = 0.5 and one k-point, which can make like atoms differ, it has 62% on C1 (mostly p), and 2% on the half of the atoms that is furthest from the defect.", "bonds_and_near_distances_that_change_most_Å_from_-2_to_-3": ["Si2–C1 3.224 → 2.944", "Si2–Si1 2.602 → 2.498", "N4–Si1 2.031 → 2.114", "N2–C1 1.467 → 1.548", "C1–Si1 1.971 → 1.901", "Si2–N5 1.765 → 1.808", "N1–C1 1.451 → 1.490"], "shortest_distances_between_a_vacancy's_neighbours_Å": ["C–Si 1.97 → 1.90 (2.91 in the perfect crystal)", "Si–Si 2.60 → 2.50 (3.05 in the perfect crystal)", "Si–C 3.22 → 2.94 (3.05 in the perfect crystal)"], "columns": "atom | place at x = 0, in Å from the defect's middle | move to x = 1, in Å | moments at x = 0 and 1, in μB | Bader charges likewise", "nearest_atoms": ["C1 | 0.02 -0.76 0.43 | 0.03 0.20 0.02 | 0.56 0.00 | 0.09 -0.31", "Si1 | -0.01 -0.12 -1.44 | -0.01 -0.01 0.04 | 0.05 0.00 | 2.53 2.50", "N1 | 1.26 -1.29 0.96 | 0.02 0.03 -0.03 | 0.06 0.00 | -1.98 -2.04", "N2 | -1.26 -1.27 0.95 | -0.01 0.08 0.01 | 0.08 0.00 | -1.99 -2.03", "Si2 | -0.19 2.31 -0.52 | 0.00 -0.11 0.01 | 0.01 0.00 | 2.19 2.07", "N3 | 0.11 0.83 2.62 | 0.10 0.04 0.11 | 0.02 0.00 | -2.31 -2.31", "N4 | -0.02 0.75 -3.27 | 0.00 0.01 -0.05 | 0.01 0.00 | -2.34 -2.33", "N5 | -1.04 2.98 -1.91 | 0.01 0.00 0.01 | 0.01 0.00 | -2.40 -2.40"]}, "curves_in_HSE06": {"columns": "x | Q in u½Å | the cell's energy in eV above its own minimum, of C_Si–v_N(-2) | of C_Si–v_N(-3). Brackets mark a point that the curve leaves out, as one charge's electrons are changing their state there or before it, and a dash one that wasn't obtained.", "points": ["-2.12 | -2.97 | 2.597 | (3.915)", "-1.54 | -2.17 | 1.397 | 2.631", "-1.00 | -1.41 | 0.596 | 1.669", "-0.48 | -0.67 | 0.138 | 0.943", "0.00 | 0.00 | 0.000 | 0.446", "0.25 | 0.35 | 0.038 | 0.256", "0.50 | 0.70 | 0.152 | 0.116", "0.75 | 1.05 | 0.344 | 0.029", "1.00 | 1.40 | 0.614 | 0.000", "1.55 | 2.17 | 1.478 | 0.148", "2.10 | 2.95 | 2.710 | 0.609", "2.65 | 3.72 | 4.284 | 1.407", "3.22 | 4.53 | (6.200) | 2.606"]}, "host_crystal": {"primitive_cell_Å": ["0.0000 0.0000 -2.9061", "3.8027 -6.5865 0.0000", "-7.6055 0.0000 0.0000"], "supercell_matrix": [[0, 2, 1], [0, 1, -1], [-4, -1, 0]], "nearest_image_Å": 13.2, "means_over_directions_in_r²SCAN": {"optical_permittivity": 4.02, "static_permittivity": 7.75, "mean_longitudinal_optical_phonon_meV": 130}, "masses_of_one_band_and_valley_in_HSE06": {"electron": {"density_of_states": 0.71, "harmonic_mean": 0.47}, "hole": {"density_of_states": 1.0, "harmonic_mean": 0.96}}}, "notes_on_the_results": {"notes_with_values_in_HSE06_unless_they_name_another_method": ["This C_Si–v_N(-3) lies 0.88 eV above the lowest that was found at that charge, and so is metastable. The level between the two charges' lowest states is at 4.74 eV from the valence band's edge.", "The search for starts, in HSE06 or r²SCAN, met a state well under its own lowest C_Si–v_N(-3), at this charge or another, in which the host had rearranged further or another defect had formed. That state wasn't taken as a start."]}, "run_times": ["HSE06 relaxation and search for lower electronic states in our DFT code, 4 runs (167 atoms): 18 to 22 s each on one H100.", "HSE06 in our DFT code: both charges' relaxations, the points of both curves, and the searches for lower electronic states (167 atoms): 126 s on one H100.", "HSE06 relaxation of the perfect supercell, and band edges in the primitive cell, in our DFT code (168 atoms): 27 s on one H200.", "HSE06 electron–phonon couplings with the band edges in our DFT code (167 atoms): 103 s on one H100.", "DD-r²SCAN in our DFT code: both charges' relaxations, the points of both curves, and the searches for lower electronic states (167 atoms): 174 s on one H100.", "DD-r²SCAN relaxation of the perfect supercell, and band edges in the primitive cell, in our DFT code (168 atoms): 17 s on one H200.", "HISS in our DFT code: both charges' relaxations, the points of both curves, and the searches for lower electronic states (167 atoms): 174 s on one H100.", "HISS relaxation of the perfect supercell, and band edges in the primitive cell, in our DFT code (168 atoms): 37 s on one H200.", "r²SCAN in our DFT code: both charges' relaxations, the points of both curves, and the searches for lower electronic states (167 atoms): 603 s on 32 vCPUs (AMD EPYC 9755).", "r²SCAN relaxation of the perfect supercell, and band edges in the primitive cell, in our DFT code (168 atoms): 12 s on 32 vCPUs (AMD EPYC)."]}